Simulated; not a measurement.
{"formula": "Au13In2", "space_group": "P-1", "property": "relaxed structure and formation energy", "method": {"name": "r²SCAN", "program": "dft", "known_error": "On alloys and other crystals with few anions or none in our tests, it missed measured formation enthalpies by 0.05 eV per atom and volumes by 1.5% on average. Its competing phases and elements may have used any of our builds. Put on one zero, their energies agreed within 0.13 meV per atom in nine of ten, but about one magnetic run in fifty ended in another state."}, "notes": ["A learned potential took the relaxation's first steps, and DFT finished it. No distortion of lower symmetry was looked for, except any that an order of spins or orbitals brings, so the crystal may be unstable against one.", "The values with spin–orbit coupling rest on a further run, with no atom moved. All the others leave it out.", "The hull is built from a list of measured and predicted phases of these elements, in the same method. Most of those were relaxed by a learned potential and then loosely by DFT, which in a few left the potential's cell as it was.", "In our tests the cohesive energies of 22 transition metals missed by 0.4 eV per atom on average, and a compound carries its elements' errors in proportion.", "The states at the Fermi level are averaged over about 0.1 eV.", "A label such as Au1 counts that element's sites, in the structure's order.", "The formation energy is relative to fcc Au and tetragonal In.", "Our list of phases has no other structure of this formula, so none was compared."], "structure": {"cell": {"a": 5.682, "b": 7.19, "c": 7.902, "alpha": 63.27, "beta": 87.44, "gamma": 78.49}, "sites": [["Au", "1a", 0, 0, 0], ["Au", "2i", 0.0062, 0.4292, 0.7738], ["Au", "2i", 0.1553, 0.7817, 0.785], ["Au", "2i", 0.2781, 0.1429, 0.4485], ["Au", "2i", 0.349, 0.3419, 0.0606], ["Au", "2i", 0.4189, 0.0846, 0.809], ["Au", "2i", 0.4965, 0.5032, 0.3152], ["In", "2i", 0.1637, 0.7996, 0.3929]], "relaxed_in": "r²SCAN", "before_relaxation": {"source": "a calculated one from the Alexandria database", "space_group": "P-1", "cell": {"a": 5.776, "b": 7.221, "c": 7.975, "alpha": 63.57, "beta": 87.49, "gamma": 78.49}, "sites": [["Au", "1a", 0, 0, 0], ["Au", "2i", 0.0052, 0.4311, 0.7751], ["Au", "2i", 0.1584, 0.782, 0.7851], ["Au", "2i", 0.2785, 0.1424, 0.4471], ["Au", "2i", 0.3508, 0.3388, 0.0595], ["Au", "2i", 0.4152, 0.0892, 0.8078], ["Au", "2i", 0.4945, 0.5006, 0.3159], ["In", "2i", 0.163, 0.7992, 0.3926]]}}, "values": {"formation_energy_eV_per_atom": -0.043, "energy_above_hull_meV_per_atom": 33, "cohesive_energy_eV_per_atom": 3.33, "band_gap_eV": 0.0, "states_at_fermi_level_per_eV_per_atom": 0.29, "unenhanced_sommerfeld_coefficient_mJ_per_K2_per_mol_of_atoms": 0.69, "density_g_per_cm3": 16.42, "volume_Å3_per_atom": 18.81, "magnetic_order": "none", "formation_energy_with_spin_orbit_eV_per_atom": -0.04, "band_gap_with_spin_orbit_eV": 0.0, "states_at_fermi_level_with_spin_orbit_per_eV_per_atom": 0.3, "dimensions_of_bonding": 3, "is_polar": false, "nearest_neighbours_Å": {"Au–Au": 2.78, "Au–In": 2.8}, "neighbours": {"Au1": "8 Au (6 at 2.78 to 2.80 and 2 at 3.52 Å) and 2 In at 2.88 Å", "Au2": "9 Au at 2.79 to 3.29 Å and 2 In at 2.84 and 3.23 Å", "Au3": "10 Au at 2.80 to 3.29 Å and 2 In at 2.93 and 3.04 Å", "Au4": "7 Au at 2.79 to 2.96 Å and 2 In at 2.80 and 2.89 Å", "Au5": "11 Au at 2.79 to 3.24 Å", "Au6": "10 Au at 2.78 to 3.52 Å and 1 In at 2.85 Å", "Au7": "8 Au at 2.81 to 2.96 Å and 2 In at 2.82 and 2.83 Å", "In": "10 Au at 2.80 to 3.23 Å"}, "lowest_mixture_of_other_formulas": [{"formula": "Au5In", "space_group": "R32", "share_of_atoms": 0.8, "formation_energy_eV_per_atom": -0.095, "structure_is_from": "Alexandria"}, {"formula": "Au", "share_of_atoms": 0.2}], "energy_above_that_mixture_meV_per_atom": 33}, "notes_on_the_results": {"notes": ["The relaxed crystal is itself among the listed phases, one from Alexandria.", "No lower state came from starting with parallel spins."]}, "run_times": {"relaxation_and_ground_state": ["The learned potential PET-MAD, first guess at the structure, which DFT may not use (15 atoms): 13 s on 4 vCPUs (AMD EPYC).", "r²SCAN single point, 5 runs (15 atoms): from 17 s (140 k-points, spin-polarised, light settings) to 51 s (378 k-points) on 16 vCPUs, summing to 2.3 min.", "r²SCAN relaxation, 2 runs (15 atoms): 33 s (140 k-points, 5 steps) and 1.9 min (378 k-points, 6 steps) on 16 vCPUs (Intel Xeon).", "r²SCAN single point with band energies (15 atoms, 175 k-points, bands at 466 k-points): 48 s on 16 vCPUs (Intel Xeon).", "r²SCAN single point with density of states (15 atoms, 72 k-points, 576-point k-mesh for the density of states): 31 s on 16 vCPUs (Intel Xeon).", "r²SCAN+SOC single point with density of states (15 atoms, 72 k-points, 576-point k-mesh for the density of states): 1.7 min on 16 vCPUs (AMD EPYC).", "Together these used 2.1 vCPU-hours."]}}